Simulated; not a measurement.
{"formula": "PuFe2Si2", "space_group": "C2/m", "property": "Bader charges", "method": {"name": "r²SCAN, with Bader's analysis of the density", "program": "our DFT code", "known_error": "In our tests on over 100 crystals, our DFT code's and VASP's mean charges of an element differed by 0.01 e in the median, and by about 0.3 e at most, in perchlorates, where our DFT code's match a calculation with all the electrons."}, "notes": ["A Bader charge is not an oxidation state: in a salt it's usually smaller, and in an alloy it also counts how the atoms share the space.", "Our own script averages the atoms' charges, and gives any maximum of the density on a bond between two like atoms of a non-metal or metalloid to those atoms.", "Electrons between the atoms, as in an electride, count as an atom's unless the density has a maximum there.", "The values leave out spin–orbit coupling.", "The remaining notes are on the crystal's structure and ground state.", "A partly filled 5f shell has several states in r²SCAN, and a calculation can end in one that is up to 0.1 eV per atom above the lowest, with another gap and another ranking of the magnetic orders. In our tests, r²SCAN's volumes for metals with moments on plutonium ran from 6% too small to 10% too large. An order of the 5f electrons can distort a crystal far more here than it really does: in our tests it strained a cubic one by 3.5%.", "The ground state's moments on plutonium are the spins alone, without the orbital moments that spin–orbit coupling brings. The real moments on plutonium, and their order, may be quite different, and in many such metals they vanish.", "DFT can miss strong correlation in the 5f bands of plutonium, so the real states at the Fermi level may be quite different.", "r²SCAN can give a metal moments that are too large, or that the real one lacks, and can choose the wrong order."], "values": {"mean_charges_e": {"Pu": 1.37, "Fe": -0.05, "Si": -0.63}, "mean_basin_volumes_Å3": {"Pu": 19.6, "Fe": 13.0, "Si": 16.6}}, "structure": {"cell": {"a": 5.66, "b": 5.587, "c": 5.659, "beta": 118.21}, "sites": [["Pu", "2a", 0, 0, 0], ["Fe", "4h", 0, 0.232, 0.5], ["Si", "4i", 0.388, 0, 0.7552]], "relaxed_in": "r²SCAN", "starting_structure": "a calculated one from the Materials Project"}, "ground_state": {"method": "r²SCAN", "program": "our DFT code", "energy_above_hull_meV_per_atom": 0, "magnetic_order": "antiferromagnetic"}, "notes_on_the_results": {"notes": ["The remaining notes are on the crystal's structure and ground state.", "The crystal's relaxation began in space group I4/mmm with 5 atoms in the primitive cell, and didn't keep that symmetry."]}, "run_times": {"this_property": ["Our DFT code, r²SCAN single point with Bader charges (10 atoms, 576 k-points, spin-polarised): 88 s on 16 vCPUs (AMD EPYC)."]}}